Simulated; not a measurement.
{"formula": "BaZnS2", "space_group": "Pnma", "property": "band gap", "method": {"name": "HSE06, without phonons or spin–orbit coupling, but for the values that name the coupling", "program": "dft", "known_error": "In our tests on 150 semiconductors to which it gave 1 to 4 eV, HSE06 missed the measured gap by 0.3 eV on average, and was up to about 1 eV too narrow in ionic ones."}, "values": {"band_gap_eV": 2.79, "gap_type": "direct", "valence_top_at": "Γ", "conduction_bottom_at": "Γ", "least_direct_gap_eV": 2.79, "band_gap_with_spin_orbit_eV": 2.79}, "structure": {"cell": {"a": 7.008, "b": 4.023, "c": 13.862}, "sites": [["Ba", "4c", 0.2316, 0.25, 0.1272], ["Zn", "4c", 0.2569, 0.25, 0.8617], ["S", "4c", 0.0125, 0.25, 0.7454], ["S", "4c", 0.2553, 0.25, 0.4494]], "relaxed_in": "r²SCAN+rVV10", "starting_structure": "a calculated one from the Open Quantum Materials Database"}, "ground_state": {"method": "r²SCAN+rVV10", "program": "dft", "energy_above_hull_meV_per_atom": 27, "band_gap_eV": 2.18, "magnetic_order": "none"}, "notes_on_the_results": {"notes": ["Spin–orbit coupling doesn't change the gap in r²SCAN on this structure, and so is taken not to change HSE06's."]}, "run_times": {"this_property": ["HSE06 single point with band energies (16 atoms, 30 k-points, bands at 3 k-points): 49 s on 16 vCPUs (AMD EPYC).", "r²SCAN single point, 2 runs (16 atoms): 10 s (24 k-points) and 19 s (96 k-points) on 4 vCPUs (AMD EPYC).", "r²SCAN single point with band energies (16 atoms, 24 k-points, bands at 72 k-points): 12 s on 16 vCPUs (AMD EPYC).", "r²SCAN single point with band energies (16 atoms, 24 k-points, bands at 5 k-points): 10 s on 4 vCPUs (AMD EPYC).", "r²SCAN+SOC single point with band energies (16 atoms, 24 k-points, with a search for the band edges over many further k-points): 24 s on 16 vCPUs (AMD EPYC).", "Together these used 25 vCPU-minutes.", "Of these, the runs added for a study of the band edges with spin–orbit coupling (methods run: r²SCAN, r²SCAN+SOC) used 12 vCPU-minutes.", "A calculation may also rest on runs that weren't added for it."]}}